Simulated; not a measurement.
{"series": "Re on Ge's site in different crystals, at a charge of −1, as a scatterer of heat", "what_changes": "the host, in order of its own conductivity", "about": "These values are gathered from the members' own records, and the series may have further members that aren't given here. A pair of members is compared in the methods that have both. The methods disagree on it if two put it in opposite orders, each by more than any stated margin, and it's otherwise too close to tell if one is within that margin. Signs are counted likewise. A percentage is null where the mean size is within the margin. Agreement between methods doesn't show that they're right.", "quantities": [{"quantity": "the thermal resistivity that 1e20 defects per cm³ add at 300 K, in m K/kW", "methods_and_checks": ["Each value is from VASP's force constants in that method, our T-matrix for one defect, and phono3py's Boltzmann equation, with our own sum over the three lowest branches. HSE06 and PBEsol take part of their force constants from r²SCAN, so the three aren't independent. Scattering by free carriers is left out, and for dopants that give them the measured added resistivity is typically four times r²SCAN's. For other impurities r²SCAN's is typically off by a factor of 1.6, either way. Both missed our pass mark of 1.5. Defects nearly always lower the conductivity, so the tally of signs says little here."], "members": [{"member": "Ge", "r²SCAN": 9.85, "HSE06": 9.34, "PBEsol": 11.8}, {"member": "ordered SiGe", "r²SCAN": 12.1, "HSE06": 11.6, "PBEsol": 13.0}], "agreement": {"all methods": {"on_each_member's_sign": {"agree": 2, "disagree": 0}, "on_each_pair's_order": {"agree": 1, "disagree": 0}}, "HSE06 against r²SCAN": {"on_each_member's_sign": {"agree": 2, "disagree": 0}, "on_each_pair's_order": {"agree": 1, "disagree": 0}, "mean_difference": -0.505, "mean_absolute_difference_as_percent_of_the_mean_size": 4.6, "mean_absolute_difference_in_changes_between_members_as_percent_of_their_mean_size": 0.4}, "PBEsol against r²SCAN": {"on_each_member's_sign": {"agree": 2, "disagree": 0}, "on_each_pair's_order": {"agree": 1, "disagree": 0}, "mean_difference": 1.43, "mean_absolute_difference_as_percent_of_the_mean_size": 13.0, "mean_absolute_difference_in_changes_between_members_as_percent_of_their_mean_size": 46.7}}}, {"quantity": "the fall in the conductivity, as a mean over directions, at 300 K with 1e20 defects per cm³, in per cent", "methods_and_checks": ["Each value is from VASP's force constants in that method, our T-matrix for one defect, and phono3py's Boltzmann equation, with our own sum over the three lowest branches. HSE06 and PBEsol take part of their force constants from r²SCAN, so the three aren't independent. Scattering by free carriers is left out, and for dopants that give them the measured added resistivity is typically four times r²SCAN's. For other impurities r²SCAN's is typically off by a factor of 1.6, either way. Both missed our pass mark of 1.5. Defects nearly always lower the conductivity, so the tally of signs says little here."], "members": [{"member": "Ge", "r²SCAN": 36.3, "HSE06": 37.3, "PBEsol": 36.3}, {"member": "ordered SiGe", "r²SCAN": 60.8, "HSE06": 60.7, "PBEsol": 58.2}], "agreement": {"margin": 1.0, "all methods": {"on_each_member's_sign": {"agree": 2, "disagree": 0}, "on_each_pair's_order": {"agree": 1, "disagree": 0}}, "HSE06 against r²SCAN": {"on_each_member's_sign": {"agree": 2, "disagree": 0}, "on_each_pair's_order": {"agree": 1, "disagree": 0}, "mean_difference": 0.45, "mean_absolute_difference_as_percent_of_the_mean_size": 1.1, "mean_absolute_difference_in_changes_between_members_as_percent_of_their_mean_size": 4.5}, "PBEsol against r²SCAN": {"on_each_member's_sign": {"agree": 2, "disagree": 0}, "on_each_pair's_order": {"agree": 1, "disagree": 0}, "mean_difference": -1.3, "mean_absolute_difference_as_percent_of_the_mean_size": 2.7, "mean_absolute_difference_in_changes_between_members_as_percent_of_their_mean_size": 10.6}}}, {"quantity": "the guest's mean stiffness against being moved alone, as a change in per cent from that of the atom that it replaces", "methods_and_checks": ["Each value is from VASP's force constants in that method, our T-matrix for one defect, and phono3py's Boltzmann equation, with our own sum over the three lowest branches. HSE06 and PBEsol take part of their force constants from r²SCAN, so the three aren't independent. Scattering by free carriers is left out, and for dopants that give them the measured added resistivity is typically four times r²SCAN's. For other impurities r²SCAN's is typically off by a factor of 1.6, either way. Both missed our pass mark of 1.5."], "members": [{"member": "Ge", "r²SCAN": 83.0, "HSE06": 78.0, "PBEsol": 91.0}, {"member": "ordered SiGe", "r²SCAN": 78.0, "HSE06": 74.0, "PBEsol": 85.0}], "agreement": {"margin": 2.0, "all methods": {"on_each_member's_sign": {"agree": 2, "disagree": 0}, "on_each_pair's_order": {"agree": 1, "disagree": 0}}, "HSE06 against r²SCAN": {"on_each_member's_sign": {"agree": 2, "disagree": 0}, "on_each_pair's_order": {"agree": 1, "disagree": 0}, "mean_difference": -4.5, "mean_absolute_difference_as_percent_of_the_mean_size": 5.6, "mean_absolute_difference_in_changes_between_members_as_percent_of_their_mean_size": 20.0}, "PBEsol against r²SCAN": {"on_each_member's_sign": {"agree": 2, "disagree": 0}, "on_each_pair's_order": {"agree": 1, "disagree": 0}, "mean_difference": 7.5, "mean_absolute_difference_as_percent_of_the_mean_size": 9.3, "mean_absolute_difference_in_changes_between_members_as_percent_of_their_mean_size": 20.0}}}]}